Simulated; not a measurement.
{"material": "amorphous SiO₂/largely crystalline HfO₂ with an oxide layer of W", "family": "dipole layers between amorphous silica and largely crystalline hafnia", "design": {"dopant": "W", "codopant": null, "share": 50}, "added_cations_1e14_per_cm2": {"W": 7.26}, "method": "Learned potentials made this structure. NEP89 quenched the two films, and PET-MAD relaxed them, and then, with every mass set to 25 u, melted the middle of the stack at 5000 K, held it at 3200 K for 4.5 ps, cooled it to 1400 K in 9 ps and then to 100 K, and relaxed it. r²SCAN at 500 eV (PAW, Γ point, dipole correction) then relaxed it for up to 12 steps, towards 0.12 eV/Å. Atoms tagged 0 stayed where the potentials put them, and those tagged 2 moved as one body. The undoped stacks' and crystalline oxides' values were calculated beforehand in the DFT code, with the same PAW files. A threshold shift is the vacuum step of a blank, which is the same stack with a layer of HfO₂, less this stack's.", "check_against_measurements": "This method missed its check: for six elements, differences between mean shifts were 0.32 V off, where 0.25 was allowed and predicting no change gives 0.44. That supports a large change's direction, and not its size. The other quantities are unchecked. No measured shift was compared for W.", "limits": "There is no silicon channel, gate metal or fixed charge, and the layer was put at the interface by hand. The potentials have no explicit long-range electrostatics. PET-MAD's energies favour large dipoles more than r²SCAN's do, so it probably exaggerates differences between layers. The slab's free faces can set its gap. The melt's height is fixed by an assumed volume for each oxide, which the added thickness mostly repeats.", "note": "This is one small glass. Its step scatters from glass to glass by 0.6 to 1.2 V, depending on the layer, so only the mean of many is a prediction. A state's shares are as the DFT code divides it among the atoms, and another division would give other shares.", "zero_of_the_shifts": "The blank only adds HfO₂ to HfO₂, which should shift nothing, yet its vacuum step lies 0.26 ± 0.05 V from that of the stack with no layer, for an unknown cause. So the zero of these shifts is unsure by about that much, and those from the blank were mostly more negative than the measured ones. This layer's mean shift is negative from the blank and positive from the stack with no layer, so the calculation doesn't show which way it moves a threshold.", "threshold_shift_of_all_cells_V": {"mean": -0.239, "standard_error": 0.08, "cells": 127, "mean_from_the_stack_with_no_layer": 0.022}, "r2SCAN": {"vacuum_step_hafnia_less_silica_eV": -0.81, "slab_gap_eV": 2.367, "highest_filled_state_shares": {"O": 0.94, "Si": 0.0, "Hf": 0.06, "W": 0.0}, "lowest_empty_state_shares": {"O": 0.37, "Si": 0.0, "Hf": 0.03, "W": 0.59}, "threshold_shift_V": -0.48, "largest_force_left_eV_per_angstrom": 0.765, "dopants": {"W": {"effective_coordination_number": 4.44, "oxygen_bond_angstrom": 1.832, "share_of_its_oxygens_on_Si": 0.06, "share_of_its_oxygens_on_Hf": 0.56}}, "Si_O_Si_bridges": 47, "oxygens_on_one_Si": 2, "O_O_bonds": 0}, "structure_from_the_learned_potentials": {"cell_angstrom": [10.5, 10.5, 31.0], "elements": "O O O Si O Si Si Si Si O O O Si O O Si O O Si O Si O O Si O Si O Si O Si O O O O O Si O O Si O Si O O O O O O Si O O O O O O O Si O Si Si Si Si O Si O O O O O Si O O O O Hf O Hf Hf O O O O O O O O O Hf Hf O O O Hf O Hf O O O O Hf O Hf O O O Hf O Hf Hf O O O O Hf Hf Hf O Hf Hf O Hf O O O Hf Hf Hf O O O Hf O Hf O O O O O O O O Hf O O O W O O O O O O O O O O O O O O W W O O W O O O W O W O O W O O W", "tags": "10100111100101111100001100001000111111010101001000010001111010110101010022122122122221112121112222212211211121221221111211112212122111212111122211111111111111111111111111111111", "positions_angstrom": [[2.858, 5.233, 10.283], [8.64, 5.703, 7.682], [2.219, 9.809, 9.348], [5.654, 4.928, 6.872], [6.681, 10.021, 8.981], [5.967, 0.966, 9.27], [0.522, 4.286, 12.07], [2.54, 6.278, 11.5], [1.57, 4.791, 9.379], [6.353, 4.644, 8.318], [8.553, 8.902, 7.564], [1.006, 2.782, 12.395], [1.719, 0.686, 8.663], [5.403, 6.905, 15.287], [8.304, 6.56, 12.212], [9.176, 0.161, 11.369], [4.657, 0.615, 10.19], [0.208, 0.282, 11.857], [2.967, 1.622, 6.094], [2.766, 3.223, 5.783], [8.082, 9.222, 9.061], [2.188, 3.916, 8.152], [7.961, 7.913, 10.001], [1.255, 1.458, 11.506], [8.873, 7.211, 5.535], [7.969, 4.474, 8.529], [9.904, 9.843, 5.523], [2.728, 4.519, 6.736], [9.664, 4.512, 12.887], [0.227, 0.651, 6.064], [0.451, 7.987, 6.904], [4.494, 1.259, 5.6], [7.245, 3.914, 12.288], [9.11, 10.267, 9.789], [8.306, 4.127, 10.06], [2.793, 8.315, 9.522], [8.632, 1.705, 11.587], [6.216, 7.991, 11.976], [8.563, 2.838, 6.141], [1.318, 1.674, 9.887], [8.208, 5.837, 6.111], [6.62, 2.132, 10.182], [2.876, 1.287, 7.688], [2.711, 1.008, 11.956], [8.455, 3.114, 7.755], [5.592, 3.574, 6.007], [1.533, 5.5, 12.499], [9.53, 8.482, 6.35], [0.432, 0.506, 7.679], [6.58, 5.996, 6.064], [1.726, 0.815, 5.402], [1.934, 7.603, 10.733], [4.114, 5.325, 6.998], [0.811, 6.047, 8.69], [7.326, 1.817, 5.726], [7.784, 7.967, 11.631], [4.105, 9.428, 12.302], [4.169, 0.451, 11.705], [4.673, 8.053, 11.643], [1.43, 6.865, 7.438], [7.708, 2.948, 11.052], [1.761, 5.754, 6.287], [8.161, 5.115, 12.96], [0.461, 4.262, 10.432], [8.563, 4.352, 5.455], [3.897, 6.76, 12.239], [5.712, 1.647, 7.839], [4.337, 8.216, 10.049], [5.797, 2.002, 6.268], [8.429, 9.403, 12.114], [2.737, 7.598, 8.069], [9.898, 2.016, 5.76], [8.256, 2.988, 23.785], [9.73, 9.987, 25.17], [2.802, 7.354, 15.412], [9.732, 2.987, 25.17], [1.893, 8.237, 24.066], [4.295, 9.828, 19.747], [0.526, 4.735, 25.537], [3.006, 6.487, 23.782], [6.82, 8.188, 17.215], [5.727, 6.489, 23.588], [8.585, 1.238, 25.598], [3.334, 4.737, 25.596], [8.254, 6.49, 23.786], [3.89, 4.111, 18.596], [2.859, 5.064, 20.048], [0.051, 10.406, 18.55], [0.525, 8.238, 25.54], [9.567, 6.243, 19.832], [5.726, 9.987, 23.589], [2.956, 8.296, 20.339], [1.727, 1.242, 21.897], [0.312, 6.773, 21.53], [0.479, 2.986, 23.582], [5.774, 1.237, 25.545], [3.008, 2.987, 23.781], [8.585, 8.239, 25.598], [4.48, 2.986, 25.172], [7.078, 1.316, 21.705], [7.143, 1.238, 24.074], [3.333, 1.238, 25.595], [10.027, 1.642, 17.323], [4.127, 8.295, 17.537], [7.145, 4.738, 24.072], [1.717, 9.854, 19.612], [5.587, 6.458, 21.499], [8.279, 7.885, 20.125], [0.477, 9.986, 23.583], [1.444, 4.868, 21.833], [0.477, 6.488, 23.583], [8.586, 4.74, 25.597], [5.637, 9.865, 21.449], [7.141, 8.239, 24.075], [1.895, 4.736, 24.066], [3.011, 3.034, 20.654], [0.308, 6.19, 18.209], [0.902, 2.943, 21.352], [0.913, 1.802, 19.432], [4.477, 9.987, 25.173], [1.776, 8.092, 21.942], [6.282, 3.095, 19.946], [4.168, 4.923, 21.66], [6.916, 4.79, 18.49], [1.894, 1.238, 24.066], [9.73, 6.488, 25.169], [4.394, 8.34, 21.804], [5.774, 4.737, 25.542], [10.372, 4.541, 17.082], [4.478, 6.486, 25.172], [5.729, 2.986, 23.588], [2.946, 1.004, 20.147], [9.477, 8.159, 21.619], [6.912, 8.151, 21.9], [3.332, 8.237, 25.594], [9.371, 2.85, 21.308], [0.525, 1.238, 25.537], [1.54, 6.805, 19.824], [0.961, 4.264, 19.332], [4.509, 1.134, 21.507], [5.129, 3.154, 21.626], [3.005, 9.988, 23.782], [8.254, 9.988, 23.785], [5.773, 8.237, 25.547], [1.387, 8.608, 15.614], [8.465, 3.469, 18.922], [6.875, 6.296, 19.868], [2.468, 6.042, 17.7], [2.789, 9.994, 14.859], [8.721, 0.811, 19.505], [6.71, 9.284, 19.7], [0.951, 9.95, 16.814], [4.122, 6.679, 19.956], [6.647, 4.694, 22.02], [0.42, 7.403, 16.628], [5.945, 3.303, 17.276], [8.02, 5.833, 17.153], [3.838, 4.573, 15.994], [4.282, 1.778, 15.639], [7.177, 6.761, 15.722], [0.532, 3.025, 17.827], [2.034, 2.851, 16.953], [8.099, 7.937, 14.929], [4.193, 2.971, 17.232], [3.764, 1.601, 18.345], [7.579, 5.372, 14.456], [5.805, 0.254, 17.458], [5.636, 9.194, 18.102], [0.458, 8.674, 14.203], [3.905, 6.308, 16.582], [5.559, 9.786, 15.057], [4.996, 1.127, 12.944], [4.337, 0.34, 14.555], [9.534, 8.755, 18.794], [5.369, 5.929, 17.617], [8.044, 2.229, 20.291]]}, "structure_after_r2SCAN": {"cell_angstrom": [10.5, 10.5, 31.0], "elements": "O O O Si O Si Si Si Si O O O Si O O Si O O Si O Si O O Si O Si O Si O Si O O O O O Si O O Si O Si O O O O O O Si O O O O O O O Si O Si Si Si Si O Si O O O O O Si O O O O Hf O Hf Hf O O O O O O O O O Hf Hf O O O Hf O Hf O O O O Hf O Hf O O O Hf O Hf Hf O O O O Hf Hf Hf O Hf Hf O Hf O O O Hf Hf Hf O O O Hf O Hf O O O O O O O O Hf O O O W O O O O O O O O O O O O O O W W O O W O O O W O W O O W O O W", "tags": "10100111100101111100001100001000111111010101001000010001111010110101010022122122122221112121112222212211211121221221111211112212122111212111122211111111111111111111111111111111", "positions_angstrom": [[2.91, 5.288, 10.238], [8.64, 5.703, 7.682], [2.228, 9.798, 9.314], [5.654, 4.928, 6.872], [6.681, 10.021, 8.981], [5.98, 0.981, 9.273], [0.696, 4.21, 12.059], [2.603, 6.304, 11.485], [1.609, 4.809, 9.372], [6.353, 4.644, 8.318], [8.553, 8.902, 7.564], [1.234, 2.727, 12.385], [1.719, 0.686, 8.663], [6.517, 7.43, 15.218], [8.543, 6.512, 12.163], [9.196, 0.138, 11.373], [4.653, 0.656, 10.163], [0.223, 0.257, 11.87], [2.967, 1.622, 6.094], [2.766, 3.223, 5.783], [8.082, 9.222, 9.061], [2.188, 3.916, 8.152], [8.046, 7.873, 9.941], [1.361, 1.354, 11.543], [8.873, 7.211, 5.535], [7.969, 4.474, 8.529], [9.904, 9.843, 5.523], [2.728, 4.519, 6.736], [9.835, 4.381, 12.86], [0.227, 0.651, 6.064], [0.451, 7.987, 6.904], [4.494, 1.259, 5.6], [7.382, 3.928, 12.345], [9.108, 10.276, 9.786], [8.325, 4.126, 10.06], [2.819, 8.32, 9.516], [8.643, 1.677, 11.612], [6.337, 7.698, 11.862], [8.563, 2.838, 6.141], [1.386, 1.631, 9.932], [8.208, 5.837, 6.111], [6.661, 2.143, 10.184], [2.876, 1.287, 7.688], [2.764, 0.763, 12.016], [8.455, 3.114, 7.755], [5.592, 3.574, 6.007], [1.656, 5.462, 12.488], [9.53, 8.482, 6.35], [0.432, 0.506, 7.679], [6.58, 5.996, 6.064], [1.726, 0.815, 5.402], [1.966, 7.624, 10.739], [4.114, 5.325, 6.998], [0.811, 6.047, 8.69], [7.326, 1.817, 5.726], [7.904, 7.87, 11.569], [4.527, 9.452, 12.276], [4.28, 0.442, 11.712], [4.81, 8.02, 11.588], [1.43, 6.865, 7.438], [7.754, 2.946, 11.07], [1.761, 5.754, 6.287], [8.394, 5.09, 12.962], [0.554, 4.218, 10.435], [8.563, 4.352, 5.455], [3.939, 6.809, 12.231], [5.712, 1.647, 7.839], [4.37, 8.211, 10.021], [5.797, 2.002, 6.268], [8.456, 9.34, 12.074], [2.737, 7.598, 8.069], [9.898, 2.016, 5.76], [9.685, 3.35, 23.694], [11.159, 10.349, 25.078], [4.004, 7.61, 15.337], [11.161, 3.349, 25.078], [3.322, 8.599, 23.975], [5.684, 10.194, 19.641], [1.955, 5.097, 25.446], [4.435, 6.849, 23.691], [8.115, 8.495, 17.064], [7.156, 6.851, 23.497], [10.014, 1.6, 25.507], [4.762, 5.099, 25.505], [9.683, 6.852, 23.694], [5.361, 4.519, 18.494], [4.272, 5.411, 19.959], [1.432, 10.776, 18.522], [1.954, 8.6, 25.449], [10.949, 6.608, 19.741], [7.154, 10.349, 23.497], [4.351, 8.641, 20.231], [3.146, 1.613, 21.812], [1.722, 7.141, 21.448], [1.908, 3.348, 23.49], [7.203, 1.599, 25.454], [4.437, 3.349, 23.69], [10.014, 8.601, 25.507], [5.908, 3.348, 25.081], [8.467, 1.747, 21.642], [8.572, 1.6, 23.982], [4.761, 1.6, 25.504], [11.42, 1.976, 17.257], [5.412, 8.54, 17.566], [8.573, 5.1, 23.98], [3.109, 10.217, 19.56], [6.994, 6.792, 21.41], [9.662, 8.238, 20.042], [1.906, 10.348, 23.491], [2.87, 5.228, 21.741], [1.906, 6.85, 23.492], [10.015, 5.102, 25.506], [7.038, 10.211, 21.34], [8.57, 8.601, 23.984], [3.324, 5.098, 23.975], [4.427, 3.385, 20.538], [1.692, 6.495, 18.133], [2.316, 3.308, 21.28], [2.307, 2.163, 19.362], [5.906, 10.349, 25.081], [3.192, 8.437, 21.847], [7.652, 3.436, 19.849], [5.589, 5.26, 21.576], [8.217, 5.083, 18.416], [3.323, 1.6, 23.974], [11.159, 6.85, 25.078], [5.803, 8.703, 21.688], [7.203, 5.098, 25.451], [11.742, 4.863, 16.994], [5.906, 6.848, 25.081], [7.158, 3.348, 23.496], [4.348, 1.356, 20.07], [10.877, 8.51, 21.525], [8.321, 8.517, 21.784], [4.761, 8.599, 25.503], [10.784, 3.281, 21.24], [1.954, 1.6, 25.446], [2.935, 7.156, 19.736], [2.363, 4.61, 19.242], [5.905, 1.474, 21.425], [6.532, 3.482, 21.555], [4.434, 10.35, 23.691], [9.683, 10.35, 23.694], [7.202, 8.599, 25.456], [2.67, 8.919, 15.612], [9.839, 3.86, 18.853], [8.237, 6.646, 19.739], [3.776, 6.362, 17.607], [4.247, 10.235, 15.077], [10.118, 1.207, 19.482], [8.078, 9.659, 19.54], [2.32, 10.266, 16.815], [5.53, 7.011, 19.876], [8.088, 5.043, 21.91], [1.645, 7.738, 16.57], [7.338, 3.57, 17.149], [9.306, 6.043, 17.0], [5.174, 4.925, 15.879], [5.622, 2.293, 15.457], [8.284, 6.931, 15.696], [1.915, 3.366, 17.754], [3.422, 3.185, 16.882], [9.384, 7.835, 14.78], [5.579, 3.329, 17.138], [5.179, 1.976, 18.257], [8.087, 5.436, 14.522], [6.919, 0.448, 17.123], [6.936, 9.482, 17.985], [1.8, 9.128, 14.175], [5.206, 6.642, 16.462], [7.024, 10.447, 14.44], [5.212, 1.35, 12.722], [5.538, 0.786, 14.466], [10.867, 9.169, 18.734], [6.806, 6.262, 17.368], [9.454, 2.642, 20.239]]}, "run_times": ["melt and quench of 2 cells with the learned potential PET-MAD, 64 runs (176 atoms): 2,266 to 5,828 s each on 4 vCPUs (AMD EPYC, Intel Xeon).", "r²SCAN relaxation, 126 runs (176 atoms): 113 to 816 s each on 16 vCPUs (AMD EPYC, Intel Xeon).", "HSE06 single point, 4 runs (176 atoms): 574 to 992 s each on 16 vCPUs (AMD EPYC, Intel Xeon).", "r²SCAN relaxation (176 atoms): 554 s on 16 vCPUs (AMD EPYC)."]}